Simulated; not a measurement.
{"formula": "SrIn2O4", "space_group": "Pnma", "property": "large polarons", "method": {"name": "r²SCAN, by Fröhlich's model and Feynman's solution of it, from the band masses, the Born charges and the vibrations at Γ", "program": "dft", "known_error": "In our tests on six simple semiconductors and halides, the electrons' coupling lay within 20% of the value that follows from measurements in five (listed by Devreese, arXiv:cond-mat/0004497) and was half of it in CuCl (whose measured phonon we took from memory), and holes, edges of d or f bands and compounds of Pb, Bi or Po weren't tested."}, "notes": ["Spin–orbit coupling is left out. Where the edge is made of the p, d or f levels of In, it can change a mass severalfold, and the other values change with the mass.", "Masses are in electron masses, at the polar phonons' energy from each band edge, and α is the Fröhlich coupling. The model leaves out short-range forces, which can trap a carrier whatever its α.", "Here k is in the reciprocal vectors of the cell that is given.", "The remaining notes are on the crystal's structure and ground state.", "The gap in r²SCAN is typically 20 to 30% too narrow, by our tests."], "values": {"electron_frohlich_coupling": 1.26, "electron_polaron_binding_meV": 81, "electron_polaron_mass_m_e": 0.34, "hole_frohlich_coupling": null, "hole_polaron_binding_meV": null, "hole_polaron_mass_m_e": null, "mean_longitudinal_polar_phonon_meV": 63}, "structure": {"cell": {"a": 9.85, "b": 3.276, "c": 11.531}, "sites": [["Sr", "4c", 0.2442, 0.25, 0.1526], ["In", "4c", 0.0695, 0.25, 0.3887], ["In", "4c", 0.0812, 0.25, 0.8939], ["O", "4c", 0.0805, 0.25, 0.5745], ["O", "4c", 0.2933, 0.25, 0.8334], ["O", "4c", 0.3792, 0.25, 0.5211], ["O", "4c", 0.4774, 0.25, 0.2828]], "relaxed_in": "r²SCAN", "starting_structure": "a measured one from the Crystallography Open Database"}, "ground_state": {"method": "r²SCAN", "program": "dft", "energy_above_hull_meV_per_atom": 0, "magnetic_order": "none"}, "notes_on_the_results": {"notes": ["ε∞ is 4.19 and ε₀ is 13.3, and 1/ε∞ − 1/ε₀, as a mean over directions, is 0.163. The longitudinal polar modes that screen most lie between 49 and 74 meV.", "Electrons, at Γ: the conductivity mass is 0.27, and α uses ⟨√m⟩² = 0.27. Summed over the polar modes, α is 1.26, and with a mean phonon of 63 meV the length √(ħ/2mω) is 14.9 Å. The polaron is bound by 81.2 meV, and its mass is 0.34.", "Holes, at a point near k = (0, 0.19, 0.41): the conductivity mass is 4.1, and α uses ⟨√m⟩² = 7.7, over 2 bands. Summed over the polar modes, α is 6.78, and with a mean phonon of 63 meV the length √(ħ/2mω) is 2.8 Å. The polaron is bound by 491 meV, and its mass is 470. With the band's anisotropy, the coupling is taken to add to the polaron's mass as α = 10.07 would in a round band. The bands' mixing, which is left out, would make the polaron heavier. By direction and band, the masses run from about 1.5 to 34 or more, so one mass stands for them only roughly. The polaron's binding and mass are unsure, since so strongly coupled a carrier may well trap itself and hop, which a large polaron's model doesn't describe. None of these numbers for the holes counts as a value, since in r²SCAN another valley, or a flat stretch of the band, lies within 0.05 eV of their edge, and the model leaves that out."]}, "run_times": {"this_property": ["r²SCAN DFPT Γ-point phonons, permittivity and Born charges with their ground state (28 atoms, 48 k-points, 160-point k-mesh for the field's response in a reduced basis): 19 min on 16 vCPUs (Intel Xeon).", "r²SCAN single point with band energies, 3 runs (28 atoms, 24 k-points): from 9 s (bands at 56 k-points) to 74 s (bands at 204 k-points) on 16 vCPUs, summing to 92 s.", "r²SCAN single point with band energies, 2 runs (28 atoms, 24 k-points): 11 s (bands at 1 k-point) and 17 s (bands at 16 k-points) on 4 vCPUs (AMD EPYC).", "Together these used 5.6 vCPU-hours."]}}